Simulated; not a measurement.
{"what": "The least recoil energy that knocks Al off a surface, as in sputtering and in the ion step of plasma atomic layer etching", "surface": "bare Al(110), then modified (added O: 4 in the cell, or 4.4 per nm²)", "kick": "It's given to the Al atom, along the outward normal.", "series": "Other records change the material, its ending, the modifier, its coverage, the kicked atoms or the angle.", "method": "Born–Oppenheimer molecular dynamics in plane-wave PAW DFT, with r²SCAN in VASP, a cutoff of 400 eV and no dipole correction. It has a shifted 2×2 mesh, Gaussian smearing of 0.2 eV, whose free energy it follows, and the PAW files Al and O.", "search": "The kicked atoms are given one common velocity, and the rest start still, at 0 K. Velocity Verlet moves them on VASP's forces, with no thermostat and a time step that keeps each move under about 0.1 Å. As bonds stretch, the electrons are solved again from spin-polarised starts, and a lower state is taken. A trial near the threshold then goes back to about where that state became the lower. The energy that it still gains is added to the outward motion of the kicked atoms and their ligands. A trial ends once the leading atom has turned back, or has come clear, with whatever it carries, by 2.5 Å more than the covalent radii's sum and at least 4 Å, or by 0.8 Å less once it's over the whole slab and pulled by under 0.2 eV/Å. One that does neither in 1.6 ps or 700 steps, or that nears the slab's next image, counts as not leaving. One that is clear counts as leaving if it has energy to spare. That is its kinetic energy along the normal, less the binding that remains and the numerical drift of the total energy, of which a hot molecule, or one with atoms that weren't kicked, is charged only its rise's share. The binding comes from the slab and the fragment calculated apart, each neutral and as it stands. Kicks are tried until one that takes it off and one that doesn't lie within 6%. That assumes that a stronger kick never does less, which can fail where the atom runs into others or can take them with it. Where that seemed likely, a weaker kick was tried too.", "limits": "This is one site and one direction, and counts only the first flight. What leaves is taken to be neutral, and the electrons stay in their lowest state that was found. Their total spin is free to change, which a real flight may be too quick for, and would then cost more. There are no vibrations, which would spread the threshold, and no spin–orbit coupling, which would lower it for a heavy open-shell atom. It isn't the ion energy at which sputtering begins, since an ion passes on only part of its energy, and that has to be turned outwards.", "check_against_measurements": "Three thresholds in r²SCAN were checked against electron-beam damage. A threshold's largest part is the energy to free an atom, which was checked by 24 elements' cohesive energies, without zero-point or spin–orbit terms. In r²SCAN those are a mean of 0.36 eV (6%) off, and the differences between elements 0.51 eV (25%), of which 94% have the right sign. The three thresholds meet the marks that were set beforehand, but those differences miss theirs, of 20%, so a comparison between elemental solids is rough. Al's own cohesive energy is 3.61 eV, 6.5% over the measured one (Kittel, 2005). Its bonds to other elements weren't checked.", "slab": "Al₆₄O₄, over 90 Å². The slab was cut from the bulk crystal, with 8 atomic layers. The lowest 3 are held at the bulk's places. The modified layer is the lowest, in r²SCAN+rVV10 in our DFT code, of those that learned potentials proposed after 6,769 trial structures. A plasma leaves a layer that is less ordered, and often thicker. Its lattice is r²SCAN+rVV10's, from our DFT code. Its free atoms were relaxed in r²SCAN in VASP, to a largest force of 0.03 eV/Å.", "threshold_in_r²SCAN": {"eV": 10.3, "between_eV": [10.02, 10.57], "found": "as the middle of those two kicks, to within 2.7%", "the_Al_leaves_just_above_it_as": "Al₂O"}, "the_kicked_atoms": {"about": "In r²SCAN, before the kick. Bonds are judged by distance, up to 1.25 times the covalent radii's sum, but none is counted between a compound's cations, and only one for an H on a non-metal. Bader's charges scatter by about 0.1 e between like atoms.", "kicked_mass_Da": 27.0, "depth_of_the_Al_under_the_highest_atom_Å": 0.94, "bonds_to_the_rest_Å": {"Al–Al": [2.68], "Al–O": [1.7, 1.79, 1.81, 1.82]}, "in_the_way": "Going straight, a kicked Al would pass 1.42 Å from O 66. They're 1.70 Å apart at rest, and their covalent radii sum to 1.87. That atom is carried off too.", "Bader_charges_e": {"the_kicked_Al": 2.47, "mean_of_the_atoms_that_hold_it": {"Al": 1.28, "O": -1.7}}}, "frozen_removal_energy": {"about": "The energy to take the kicked atoms far away with every atom frozen, theirs and the slab's, as single points on the r²SCAN structure. The slab and the free atoms are each neutral, and each the lowest that a few starting spins led to. The other methods start from r²SCAN's electronic states, and only rVV10 has long-range dispersion. Nothing relaxes, so it's more than a desorption energy.", "eV": {"r²SCAN": 11.78, "r²SCAN+rVV10": 11.95, "PBEsol": 11.32, "RPBE": 9.99}, "the_methods": "agree that it costs energy", "spread_eV": 1.96, "spread_%_of_r²SCAN's": 16.7, "moments_in_r²SCAN_μB": {"free Al": 1, "the slab that is left": 0.44}}, "trials_in_r²SCAN": [{"kick_eV": 8.517, "outcome": "the Al turned back", "after_fs": 163, "steps_calculated": 68, "highest_rise_Å": 3.89, "gained_by_changes_of_spin_state_eV": 0.06, "drift_of_the_total_energy_%_of_the_kick": 0.3}, {"kick_eV": 10.02, "outcome": "the Al turned back", "after_fs": 207, "steps_calculated": 91, "highest_rise_Å": 4.56, "gained_by_changes_of_spin_state_eV": 0.07, "drift_of_the_total_energy_%_of_the_kick": 0.1}, {"kick_eV": 10.57, "outcome": "Al₂O leaves", "after_fs": 293, "steps_calculated": 126, "highest_rise_Å": 5.26, "kinetic_energy_along_the_normal_eV": 0.22, "binding_that_remains_eV": 0.14, "spare_eV": 0.09, "gained_by_changes_of_spin_state_eV": 0.07, "drift_of_the_total_energy_%_of_the_kick": -0.3}, {"kick_eV": 11.15, "outcome": "Al₂O leaves", "after_fs": 231, "steps_calculated": 108, "highest_rise_Å": 5.54, "kinetic_energy_along_the_normal_eV": 0.65, "binding_that_remains_eV": 0.06, "spare_eV": 0.57, "gained_by_changes_of_spin_state_eV": 0.07, "drift_of_the_total_energy_%_of_the_kick": 0.2}, {"kick_eV": 12.4, "outcome": "Al₂O leaves", "after_fs": 206, "steps_calculated": 108, "highest_rise_Å": 5.7, "kinetic_energy_along_the_normal_eV": 0.96, "binding_that_remains_eV": 0.15, "spare_eV": 0.8, "gained_by_changes_of_spin_state_eV": 0.08, "drift_of_the_total_energy_%_of_the_kick": 0.2}, {"kick_eV": 13.08, "outcome": "Al₂O leaves", "after_fs": 147, "steps_calculated": 81, "highest_rise_Å": 5.48, "kinetic_energy_along_the_normal_eV": 1.06, "binding_that_remains_eV": 0.2, "spare_eV": 0.91, "gained_by_changes_of_spin_state_eV": 0.08, "drift_of_the_total_energy_%_of_the_kick": -0.5}, {"kick_eV": 16.79, "outcome": "Al leaves", "after_fs": 74, "steps_calculated": 65, "highest_rise_Å": 5.59, "kinetic_energy_along_the_normal_eV": 5.08, "binding_that_remains_eV": 0.7, "spare_eV": 4.4, "gained_by_changes_of_spin_state_eV": 0.08, "drift_of_the_total_energy_%_of_the_kick": -0.1}], "the_slowest_flight_that_left": {"about": "In r²SCAN, after the kick of 10.57 eV. The rise, the kinetic energy and the pull are along the normal, for the centre of mass of the kicked atoms with any ligands that hung on them, less any that have broken away. Their moment is that within the PAW spheres, which hold only part of it.", "columns": ["fs", "rise_Å", "kinetic_energy_eV", "the_cell's_potential_energy_eV", "pull_back_eV_per_Å", "moment_μB"], "rows": [[6.42, 0.53, 8.36, 1.89, 6.01, 0.0], [13.74, 1.05, 6.2, 3.03, 2.48, 0.16], [21.87, 1.56, 4.61, 4.6, 3.89, 0.21], [31.79, 2.07, 3.07, 6.19, 2.14, 0.0], [41.87, 2.51, 2.27, 6.43, 1.68, 0.0], [56.46, 3.04, 1.38, 7.09, 1.78, 0.0], [77.42, 3.53, 0.32, 6.68, 2.28, 0.0], [102.82, 4.04, 0.78, 7.48, 1.9, 0.0], [127.58, 4.51, 0.34, 8.2, 1.78, 0.0], [189.96, 5.04, 0.24, 7.87, 2.31, 0.0]], "hardest_pull_eV_per_Å": 6.01, "at_a_rise_of_Å": 0.53, "as_Al₂O_comes_clear": {"angle_from_the_normal_deg": 15, "kinetic_energy_of_its_sideways_motion_eV": 0.01, "kinetic_energy_of_its_rotation_and_vibration_eV": 2.02, "kinetic_energy_of_the_slab_eV": 1.88, "largest_move_of_an_atom_of_the_slab_Å": 1.67}}, "least_energy_of_a_particle_that_could_give_the_kick": {"about": "By the kinematics of one elastic head-on collision, from the r²SCAN threshold. They hold only for one direct hit from behind the atom, as by an electron that has crossed a thin foil, and aren't thresholds for a plasma's ions.", "an_ion_eV": {"He": 22.9, "Ne": 10.5, "Ar": 10.7, "Kr": 14.0, "Xe": 18.2}, "an_electron_keV": 114.0}, "tests_of_the_method": {"The frozen removal energy in r²SCAN on a shifted 3×4 mesh": {"eV": 11.75, "difference_eV": -0.03, "difference_%": -0.2}, "The frozen removal energy in r²SCAN with harder or semicore PAW files at 600 eV": {"eV": 11.74, "difference_eV": -0.03, "difference_%": -0.3}}, "structure": {"about": "In Å, with atoms counted from 0.", "cell": [[11.281, 0.0, 0.0], [0.0, 7.977, 0.0], [0.0, 0.0, 26.0]], "symbols": ["Al", "Al", "Al", "Al", "Al", "Al", "Al", "Al", "Al", "Al", "Al", "Al", "Al", "Al", "Al", "Al", "Al", "Al", "Al", "Al", "Al", "Al", "Al", "Al", "Al", "Al", "Al", "Al", "Al", "Al", "Al", "Al", "Al", "Al", "Al", "Al", "Al", "Al", "Al", "Al", "Al", "Al", "Al", "Al", "Al", "Al", "Al", "Al", "Al", "Al", "Al", "Al", "Al", "Al", "Al", "Al", "Al", "Al", "Al", "Al", "Al", "Al", "Al", "Al", "O", "O", "O", "O"], "positions": [[1.41, 1.994, 2.0], [1.41, 5.983, 2.0], [4.23, 1.994, 2.0], [4.23, 5.983, 2.0], [7.051, 1.994, 2.0], [7.051, 5.983, 2.0], [9.871, 1.994, 2.0], [9.871, 5.983, 2.0], [2.82, 3.988, 3.41], [2.82, 0.0, 3.41], [5.64, 3.988, 3.41], [5.64, 0.0, 3.41], [8.461, 3.988, 3.41], [8.461, 0.0, 3.41], [0.0, 3.988, 3.41], [0.0, 0.0, 3.41], [4.23, 5.983, 4.82], [4.23, 1.994, 4.82], [7.051, 5.983, 4.82], [7.051, 1.994, 4.82], [9.871, 5.983, 4.82], [9.871, 1.994, 4.82], [1.41, 5.983, 4.82], [1.41, 1.994, 4.82], [5.641, 0.003, 6.264], [5.643, 3.984, 6.274], [8.425, -0.005, 6.257], [8.432, 3.995, 6.27], [-0.002, -0.003, 6.264], [-0.017, 3.996, 6.227], [2.852, -0.011, 6.271], [2.842, 3.996, 6.249], [7.021, 1.982, 7.76], [7.049, 6.001, 7.818], [9.812, 2.002, 7.684], [9.857, 5.99, 7.69], [1.459, 1.986, 7.681], [1.405, 5.983, 7.721], [4.261, 1.963, 7.753], [4.239, 6.0, 7.804], [8.473, 3.962, 9.223], [8.499, 0.049, 9.204], [-0.023, 3.912, 9.006], [-0.015, 0.083, 9.068], [2.845, 3.953, 9.149], [2.781, -0.011, 9.221], [5.648, 4.006, 9.174], [5.69, -0.012, 9.241], [9.826, 5.949, 10.427], [11.324, 1.256, 12.89], [1.472, 5.845, 10.501], [1.412, 2.06, 10.534], [4.218, 6.013, 10.735], [4.259, 1.966, 10.628], [7.124, 5.976, 10.783], [7.101, 2.023, 10.705], [0.051, -1.407, 13.21], [0.825, 3.668, 13.591], [2.737, 0.045, 11.997], [2.959, 3.939, 11.996], [5.682, 0.024, 11.984], [5.644, 3.991, 11.914], [8.638, 0.064, 12.056], [9.91, 2.066, 10.586], [1.317, -0.11, 13.128], [-0.024, -2.004, 11.524], [0.176, 5.155, 14.146], [10.064, -0.106, 13.207]], "held_atoms": [0, 1, 2, 3, 4, 5, 6, 7, 8, 9, 10, 11, 12, 13, 14, 15, 16, 17, 18, 19, 20, 21, 22, 23], "kicked_atoms": [56], "direction_of_the_kick": [0, 0, 1], "moves_of_over_0.2_Å_by_the_end_of_the_trial_at_10.57_eV": {"Al 49": [-0.05, -1.67, -0.05], "Al 56": [0.95, -2.59, 4.91], "Al 57": [-0.64, 3.19, 3.52], "Al 62": [-0.46, 0.08, -0.12], "O 64": [0.28, 0.31, -0.24], "O 66": [0.86, 0.39, 3.7], "O 67": [-0.29, 0.49, -0.82]}}, "run_times": ["r²SCAN relaxation in VASP (68 atoms): 732 s on 32 vCPUs (AMD EPYC).", "single point in VASP (r²SCAN), 11 runs (65 to 68 atoms): 165 to 1,444 s each on 32 vCPUs (AMD EPYC, Intel Xeon).", "single points of a free atom or molecule in VASP, in several spin states (r²SCAN), 6 runs (1 to 3 atoms): 30 to 119 s each on 16 vCPUs (AMD EPYC, Intel Xeon).", "a leg of a r²SCAN trajectory in VASP, 12 runs (68 atoms): 246 to 9,132 s each on 32 vCPUs (AMD EPYC, Intel Xeon).", "single points in VASP (r²SCAN, r²SCAN+rVV10, PBEsol, RPBE), 2 runs (67 to 68 atoms): 226 to 301 s each on 32 vCPUs (AMD EPYC, Intel Xeon).", "single points of a free atom or molecule in VASP, in several spin states (r²SCAN, r²SCAN+rVV10, PBEsol, RPBE) (1 atoms): 40 s on 16 vCPUs (AMD EPYC).", "r²SCAN single point in VASP, with Bader's charges by critic2 (68 atoms): 148 s on 32 vCPUs (AMD EPYC)."]}